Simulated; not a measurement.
{"formula": "PbMgZnF6", "space_group": "P-31c", "property": "effective masses", "method": {"name": "r²SCAN without spin–orbit coupling or phonons, as the bare bands' conductivity masses, averaged over each edge's carriers at 300 K", "program": "The DFT code and BoltzTraP2 26.3.1", "known_error": "Without spin–orbit coupling, masses in compounds of Tl, Pb, Bi, Po or At can be far off, and in our tests on two lead chalcogenides were about four times the measured ones or more."}, "notes": ["A carrier's mass is the harmonic mean over directions.", "The distance to the next band is the least at one k-point, among the states within 0.1 eV of the edge.", "Spin–orbit coupling on its heavy atoms can change the masses markedly.", "Coordinates of k are in the reciprocal axes of the conventional cell.", "The remaining notes are on the crystal's structure and ground state.", "Without spin–orbit coupling, the gap in r²SCAN of a halide of Tl or Pb is typically about 10% too narrow.", "With spin–orbit coupling a gap in r²SCAN is usually too narrow, so it needn't be nearer the real one than the gap without."], "values": {"electron_mass_mₑ": 0.64, "electron_masses_by_direction_mₑ": {"in the ab plane": 0.64, "along c": 0.66}, "electron_density_of_states_mass_mₑ": 0.63, "effective_density_of_conduction_states_at_300_K_per_cm3": 1.3e+19, "conduction_bottom_at": "Γ", "distance_to_the_next_conduction_band_eV": 1.07, "hole_mass_mₑ": 1.3, "hole_masses_by_direction_mₑ": {"in the ab plane": 1.5, "along c": 1.1}, "hole_density_of_states_mass_mₑ": 2.1, "effective_density_of_valence_states_at_300_K_per_cm3": 7.5e+19, "valence_top_at": "near k = (0.33, 0.33, 0.41)", "distance_to_the_next_valence_band_eV": 0.48}, "structure": {"cell": {"a": 5.305, "c": 10.461}, "sites": [["Pb", "2b", 0, 0, 0], ["Mg", "2c", "1/3", "2/3", 0.25], ["Zn", "2d", "2/3", "1/3", 0.25], ["F", "12i", 0.0061, 0.3728, 0.1449]], "relaxed_in": "r²SCAN", "starting_structure": "a calculated one from the Alexandria database"}, "ground_state": {"method": "r²SCAN", "program": "dft", "energy_above_hull_meV_per_atom": 19, "magnetic_order": "none"}, "run_times": {"this_property": ["r²SCAN single point with band energies, 2 runs (18 atoms, 48 k-points): 6 s (bands at 1 k-point) and 9 s (bands at 35 k-points) on 4 vCPUs (AMD EPYC).", "r²SCAN single point with band energies, 4 runs (18 atoms, 48 k-points): from 10 s (bands at 169 k-points) to 27 s (bands at 320 k-points) on 16 vCPUs (AMD EPYC), summing to 62 s.", "BoltzTraP2, band interpolation and Boltzmann transport (18 atoms, 3 bands, 375 irreducible k-points): 5 s on 4 vCPUs (AMD EPYC).", "Together these used 18 vCPU-minutes."]}}